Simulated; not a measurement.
{"formula": "V5Si3", "space_group": "I4/mcm", "property": "magnetic order and moments", "units": {"net spin moment": "μB per formula unit", "spin moment of V": "μB"}, "notes": ["An atom's calculated moment is the spin within a sphere whose radius is about 0.4 of its shortest bond. That isn't what is measured: in an ionic crystal it leaves out part of the ion's spin, a tenth in one test. So no difference from a measured moment is worked out.", "The measured volume is a single paper's, mostly at room temperature, and other papers' can differ from it by 1 or 2%.", "A ground state's magnetic order is among collinear orders.", "A ground state's net spin moment is of the spins alone.", "A ground state's spin moment of V is of the spin within an atomic sphere.", "A hybrid's magnetic order is among a few collinear orders from r²SCAN's search.", "The starting structure is a measured one from the Crystallography Open Database, with 16 atoms in the primitive cell.", "Each ground state has the lowest of a few collinear magnetic orders, which needn't be the real crystal's.", "A method without structure_from relaxed the crystal itself. Its time sums all of its runs on this crystal, with any search of magnetic orders. A method with structure_from starts from that ground state, whose runs its time leaves out, and so does one with relaxed_again_from, which then relaxes the crystal by its own method. Runs on elements and free atoms, which many crystals share, are mostly left out too. Machines differ, so like runs' times can differ severalfold. K-points are counted before symmetry."], "calculated": {"the local density approximation": [{"method": "LDA", "program": "our DFT code", "values": {"magnetic order": "none", "net spin moment": 0.0, "spin moment of V": 0.0}, "volume_above_measured_percent": -6.5, "vCPU_hours": 0.35, "longest_run": "Our DFT code, LDA single point (32 atoms, 80 k-points, spin-polarised, light settings): 50 s on 4 vCPUs (Intel Xeon)"}], "GGAs": [{"method": "AM05", "program": "VASP 6.6.1", "values": {"magnetic order": "none", "net spin moment": 0.0, "spin moment of V": 0.0}, "volume_above_measured_percent": -4.5}, {"method": "BLYP", "program": "our DFT code", "values": {"magnetic order": "none", "net spin moment": 0.0, "spin moment of V": 0.0}, "volume_above_measured_percent": 2.4, "vCPU_hours": 0.46, "longest_run": "Our DFT code, BLYP single point (32 atoms, 80 k-points, spin-polarised, light settings): 63 s on 4 vCPUs (Intel Xeon)"}, {"method": "PBE", "program": "VASP 6.6.1", "values": {"magnetic order": "none", "net spin moment": 0.0, "spin moment of V": 0.0}, "volume_above_measured_percent": -1.2}, {"method": "PBE", "program": "our DFT code", "values": {"magnetic order": "none", "net spin moment": 0.0, "spin moment of V": 0.0}, "volume_above_measured_percent": -1.3, "vCPU_hours": 0.32, "longest_run": "Our DFT code, PBE single point (32 atoms, 80 k-points, spin-polarised, light settings): 33 s on 4 vCPUs (AMD EPYC)"}, {"method": "PBEsol", "program": "our DFT code", "values": {"magnetic order": "none", "net spin moment": 0.0, "spin moment of V": 0.0}, "volume_above_measured_percent": -4.2, "vCPU_hours": 0.37, "longest_run": "Our DFT code, PBEsol single point (16 atoms, 160 k-points, spin-polarised, light settings): 34 s on 4 vCPUs (Intel Xeon)"}, {"method": "PBEsol", "program": "VASP 6.6.1", "values": {"magnetic order": "none", "net spin moment": 0.0, "spin moment of V": 0.0}, "volume_above_measured_percent": -4.0}, {"method": "revPBE", "program": "our DFT code", "values": {"magnetic order": "none", "net spin moment": 0.0, "spin moment of V": 0.0}, "volume_above_measured_percent": 0.1, "vCPU_hours": 0.38, "longest_run": "Our DFT code, revPBE single point (32 atoms, 80 k-points, spin-polarised, light settings): 49 s on 4 vCPUs (Intel Xeon)"}, {"method": "RPBE", "program": "our DFT code", "values": {"magnetic order": "none", "net spin moment": 0.0, "spin moment of V": 0.0}, "volume_above_measured_percent": 0.7, "vCPU_hours": 0.35, "longest_run": "Our DFT code, RPBE single point (16 atoms, 160 k-points, spin-polarised, light settings): 33 s on 4 vCPUs (Intel Xeon)"}], "GGAs with dispersion forces": [{"method": "BEEF-vdW", "program": "VASP 6.6.1", "values": {"magnetic order": "none", "net spin moment": 0.0, "spin moment of V": 0.0}, "volume_above_measured_percent": -1.4}, {"method": "optB86b-vdW", "program": "VASP 6.6.1", "values": {"magnetic order": "none", "net spin moment": 0.0, "spin moment of V": 0.0}, "volume_above_measured_percent": -2.5}, {"method": "optB88-vdW", "program": "VASP 6.6.1", "values": {"magnetic order": "none", "net spin moment": 0.0, "spin moment of V": 0.0}, "volume_above_measured_percent": -1.2}, {"method": "PBE+D3", "program": "our DFT code", "values": {"magnetic order": "none", "net spin moment": 0.0, "spin moment of V": 0.0}, "volume_above_measured_percent": -5.2, "vCPU_hours": 0.56, "longest_run": "Our DFT code, PBE+D3 single point (32 atoms, 80 k-points, spin-polarised, light settings): 70 s on 4 vCPUs (Intel Xeon)"}, {"method": "rev-vdW-DF2", "program": "VASP 6.6.1", "values": {"magnetic order": "none", "net spin moment": 0.0, "spin moment of V": 0.0}, "volume_above_measured_percent": -2.4}, {"method": "revPBE+D3", "program": "our DFT code", "values": {"magnetic order": "none", "net spin moment": 0.0, "spin moment of V": 0.0}, "volume_above_measured_percent": -7.4, "vCPU_hours": 0.41, "longest_run": "Our DFT code, revPBE+D3 relaxation (16 atoms, 180 k-points, 6 steps): 35 s on 4 vCPUs (Intel Xeon)"}, {"method": "rVV10", "program": "VASP 6.6.1", "values": {"magnetic order": "none", "net spin moment": 0.0, "spin moment of V": 0.0}, "volume_above_measured_percent": -0.6}, {"method": "vdW-DF-cx", "program": "VASP 6.6.1", "values": {"magnetic order": "none", "net spin moment": 0.0, "spin moment of V": 0.0}, "volume_above_measured_percent": -3.4}, {"method": "vdW-DF2", "program": "VASP 6.6.1", "values": {"magnetic order": "none", "net spin moment": 0.0, "spin moment of V": 0.0}, "volume_above_measured_percent": 3.3}, {"method": "vdW-DF3-opt2", "program": "VASP 6.6.1", "values": {"magnetic order": "none", "net spin moment": 0.0, "spin moment of V": 0.0}, "volume_above_measured_percent": -2.7}], "meta-GGAs": [{"method": "LAK", "program": "VASP 6.6.1", "qualified_as": {"net spin moment": "in its own antiferromagnetic order"}, "values": {"magnetic order": "antiferromagnetic", "net spin moment": 0.0, "spin moment of V": 0.83}, "volume_above_measured_percent": 0.5}, {"method": "MS2", "program": "VASP 6.6.1", "values": {"magnetic order": "none", "net spin moment": 0.0, "spin moment of V": 0.0}, "volume_above_measured_percent": -3.2}, {"method": "OFR2", "program": "VASP 6.6.1", "values": {"magnetic order": "none", "net spin moment": 0.0, "spin moment of V": 0.0}, "volume_above_measured_percent": -3.7}, {"method": "revTPSS", "program": "VASP 6.6.1", "values": {"magnetic order": "none", "net spin moment": 0.0, "spin moment of V": 0.0}, "volume_above_measured_percent": -3.7}, {"method": "r²SCAN", "program": "our DFT code", "values": {"magnetic order": "none", "net spin moment": 0.0, "spin moment of V": 0.0}, "volume_above_measured_percent": -2.9, "vCPU_hours": 0.6, "longest_run": "Our DFT code, r²SCAN single point (16 atoms, 160 k-points, spin-polarised, light settings): 70 s on 4 vCPUs (Intel Xeon Platinum 8259CL)"}, {"method": "r²SCAN", "program": "VASP 6.6.1", "values": {"magnetic order": "none", "net spin moment": 0.0, "spin moment of V": 0.0}, "volume_above_measured_percent": -2.9}, {"method": "r²SCAN", "program": "ABINIT 10.8.3", "values": {"magnetic order": "none", "net spin moment": 0.0, "spin moment of V": 0.0}, "volume_above_measured_percent": -2.6}, {"method": "r²SCAN+D3", "program": "our DFT code", "values": {"magnetic order": "none", "net spin moment": 0.0, "spin moment of V": 0.0}, "volume_above_measured_percent": -4.6, "vCPU_hours": 0.63, "longest_run": "Our DFT code, r²SCAN+D3 relaxation (16 atoms, 180 k-points, 5 steps): 27 s on 16 vCPUs (Intel Xeon)"}, {"method": "r²SCAN+D4", "program": "our DFT code", "values": {"magnetic order": "none", "net spin moment": 0.0, "spin moment of V": 0.0}, "volume_above_measured_percent": -3.6, "vCPU_hours": 0.7, "longest_run": "Our DFT code, r²SCAN+D4 single point (16 atoms, 160 k-points, spin-polarised, light settings): 22 s on 16 vCPUs (Intel Xeon)"}, {"method": "r²SCAN+rVV10", "program": "our DFT code", "values": {"magnetic order": "none", "net spin moment": 0.0, "spin moment of V": 0.0}, "volume_above_measured_percent": -3.4, "vCPU_hours": 0.63, "longest_run": "Our DFT code, r²SCAN+rVV10 single point (32 atoms, 80 k-points, spin-polarised, light settings): 16 s on 16 vCPUs (AMD EPYC)"}, {"method": "r²SCAN-L", "program": "VASP 6.6.1", "values": {"magnetic order": "none", "net spin moment": 0.0, "spin moment of V": 0.0}, "volume_above_measured_percent": -2.5}, {"method": "SCAN", "program": "VASP 6.6.1", "qualified_as": {"magnetic order": "undecided", "net spin moment": "in its own antiferromagnetic order"}, "values": {"magnetic order": "antiferromagnetic", "net spin moment": 0.0, "spin moment of V": 0.58}, "volume_above_measured_percent": -2.8}], "hybrid functionals": [{"method": "B3LYP", "program": "our DFT code", "values": {"magnetic order": "none", "net spin moment": 0.0, "spin moment of V": 0.0}, "volume_above_measured_percent": -1.5, "vCPU_hours": 8.1, "longest_run": "Our DFT code, B3LYP single point (16 atoms, 81 k-points, spin-polarised): 22 min on 16 vCPUs (Intel Xeon)"}, {"method": "HSE06", "program": "our DFT code", "values": {"magnetic order": "none", "net spin moment": 0.0, "spin moment of V": 0.0}, "volume_above_measured_percent": -4.4, "vCPU_hours": 5.1, "longest_run": "Our DFT code, HSE06 single point (16 atoms, 81 k-points, spin-polarised): 10 min on 16 vCPUs (Intel Xeon)"}, {"method": "HSE06+D3", "program": "our DFT code", "values": {"magnetic order": "none", "net spin moment": 0.0, "spin moment of V": 0.0}, "volume_above_measured_percent": -8.9, "vCPU_hours": 3.6, "longest_run": "Our DFT code, HSE06+D3 single point (16 atoms, 81 k-points, spin-polarised): 5.1 min on 16 vCPUs (AMD EPYC)"}, {"method": "HSEsol", "program": "our DFT code", "values": {"magnetic order": "none", "net spin moment": 0.0, "spin moment of V": 0.0}, "volume_above_measured_percent": -6.3, "vCPU_hours": 4.5, "longest_run": "Our DFT code, HSEsol single point (16 atoms, 81 k-points, spin-polarised): 5.8 min on 16 vCPUs (AMD EPYC)"}, {"method": "PBE0", "program": "our DFT code", "values": {"magnetic order": "none", "net spin moment": 0.0, "spin moment of V": 0.0}, "volume_above_measured_percent": -4.6, "vCPU_hours": 7.7, "longest_run": "Our DFT code, PBE0 single point (16 atoms, 81 k-points, spin-polarised): 20 min on 16 vCPUs (AMD EPYC)"}, {"method": "r²SCAN0", "program": "our DFT code", "values": {"magnetic order": "none", "net spin moment": 0.0, "spin moment of V": 0.0}, "volume_above_measured_percent": -5.4, "vCPU_hours": 4.4, "longest_run": "Our DFT code, r²SCAN0 single point (16 atoms, 81 k-points, spin-polarised): 7.6 min on 16 vCPUs (AMD EPYC)"}, {"method": "r²SCANh", "program": "our DFT code", "values": {"magnetic order": "none", "net spin moment": 0.0, "spin moment of V": 0.0}, "volume_above_measured_percent": -4.0, "vCPU_hours": 5.2, "longest_run": "Our DFT code, r²SCANh relaxation (16 atoms, 81 k-points, 4 steps): 7.0 min on 16 vCPUs (Intel Xeon)"}]}, "without_a_value": [{"methods": ["PBE+U in our DFT code"], "why": "Our set-up doesn't run it: PBE+U's Hubbard U and elements' energies were fitted to oxides, and don't hold in an alloy."}]}